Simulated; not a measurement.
{"formula": "MgCoSi", "space_group": "P4/nmm", "property": "Bader charges", "method": {"name": "r²SCAN, with Bader's analysis of the density", "program": "our DFT code", "known_error": "In our tests on over 100 crystals, our DFT code's and VASP's mean charges of an element differed by 0.01 e in the median, and by about 0.3 e at most, in perchlorates, where our DFT code's match a calculation with all the electrons."}, "notes": ["A Bader charge is not an oxidation state: in a salt it's usually smaller, and in an alloy it also counts how the atoms share the space.", "Our own script averages the atoms' charges, and gives any maximum of the density on a bond between two like atoms of a non-metal or metalloid to those atoms.", "Electrons between the atoms, as in an electride, count as an atom's unless the density has a maximum there.", "The remaining notes are on the crystal's structure and ground state.", "r²SCAN puts the magnetic metals Cr, Fe and Co too low in energy beside many of their compounds, so one that has been made can seem unstable, most of all where that element is among its competing phases."], "structure": {"origin_choice": 2, "cell": {"a": 3.785, "c": 6.055}, "sites": [["Mg", "2c", 0.25, 0.25, 0.3285], ["Co", "2a", 0.75, 0.25, 0], ["Si", "2c", 0.25, 0.25, 0.7914]], "relaxed_in": "r²SCAN", "starting_structure": "a calculated one from the Alexandria database"}, "values": {"mean_charges_e": {"Mg": 1.59, "Co": -0.76, "Si": -0.84}, "mean_basin_volumes_Å3": {"Mg": 6.1, "Co": 14.2, "Si": 23.0}}, "ground_state": {"method": "r²SCAN", "program": "our DFT code", "energy_above_hull_meV_per_atom": 1, "magnetic_order": "none"}, "run_times": {"this_property": ["Our DFT code, r²SCAN single point with Bader charges (6 atoms, 968 k-points): 15 s on 4 vCPUs (AMD EPYC)."]}}